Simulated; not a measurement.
{"series": "Interstitials at the perfect basal screw dislocation (shuffle set) in GaN", "what_changes": "the defect", "about": "These values are gathered from the members' own records, and the series may have further members that aren't given here. A pair of members is compared in the methods that have both. The methods disagree on it if two put it in opposite orders, each by more than any stated margin, and it's otherwise too close to tell if one is within that margin. Signs are counted likewise. A percentage is null where the mean size is within the margin. Agreement between methods doesn't show that they're right.", "quantities": [{"quantity": "the binding energy at the best place found, with the Fermi level at mid-gap unless a note says otherwise, in eV (positive for attraction)", "methods_and_checks": ["Plane-wave PAW DFT, on periodic arrays of dislocations 1 to 4 nm apart. r²SCAN relaxed the structures, and the other methods are single points. This kind of calculation missed its small check against measurements. In Si, r²SCAN binds neutral O 44% and neutral B 90% more strongly than measured, and neutral Au 53% more weakly, though measurements average over sites. A weaker check of sites, mostly against images of nitride alloys, passed with 9 of 10: in eight cases in GaN, AlN and diamond (four from one experiment) r²SCAN puts the solute on the observed side of the core, as its size alone would, and in GaN it picks the dislocation that gathers more Al, but not the one that gathers more Mg. Binding energies in other hosts, and the charge levels, are unchecked."], "members": [{"member": "H", "note": "Its charge is +1 at the core and +1 in the perfect crystal.", "r²SCAN": 1.55, "HSE06": 1.58, "dielectric-dependent r²SCAN hybrid": 1.69}, {"member": "Li", "note": "Its charge is +1 at the core and +1 in the perfect crystal. Its record lists doubts.", "r²SCAN": 0.19, "HSE06": 0.18, "dielectric-dependent r²SCAN hybrid": 0.19}, {"member": "Be", "note": "Its charge is +2 at the core and +2 in the perfect crystal. Its record lists doubts.", "r²SCAN": 2.24, "HSE06": 2.31, "dielectric-dependent r²SCAN hybrid": 2.62}, {"member": "N", "note": "Its charge is 0 at the core and +1 in the perfect crystal.", "r²SCAN": 2.63, "HSE06": 2.56, "dielectric-dependent r²SCAN hybrid": 2.57}, {"member": "O", "note": "Its record lists doubts.", "r²SCAN": 3.78, "HSE06": 3.8, "dielectric-dependent r²SCAN hybrid": 3.88}, {"member": "F", "note": "Its charge is +1 at the core and −1 in the perfect crystal.", "r²SCAN": 2.77, "HSE06": 3.25, "dielectric-dependent r²SCAN hybrid": 3.13}, {"member": "Na", "note": "Its charge is +1 at the core and +1 in the perfect crystal. Its record lists doubts.", "r²SCAN": 0.65, "HSE06": 0.63, "dielectric-dependent r²SCAN hybrid": 0.74}, {"member": "Mg", "note": "Its charge is 0 at the core and +2 in the perfect crystal.", "r²SCAN": 1.79, "HSE06": 1.51, "dielectric-dependent r²SCAN hybrid": 1.76}, {"member": "Ni", "note": "Its charge is +1 at the core and +1 in the perfect crystal.", "r²SCAN": 2.31, "HSE06": 2.14, "dielectric-dependent r²SCAN hybrid": 2.3}, {"member": "Cu", "note": "Its charge is +1 at the core and +1 in the perfect crystal. Its record lists doubts.", "r²SCAN": 1.93, "HSE06": 1.84, "dielectric-dependent r²SCAN hybrid": 2.14}], "agreement": {"margin": 0.03, "all methods": {"on_each_member's_sign": {"agree": 10, "disagree": 0}, "on_each_pair's_order": {"agree": 42, "disagree": 3}}, "HSE06 against r²SCAN": {"on_each_member's_sign": {"agree": 10, "disagree": 0}, "on_each_pair's_order": {"agree": 43, "disagree": 2}, "mean_difference": -0.004, "mean_absolute_difference_as_percent_of_the_mean_size": 6.2, "mean_absolute_difference_in_changes_between_members_as_percent_of_their_mean_size": 17.3}, "dielectric-dependent r²SCAN hybrid against r²SCAN": {"on_each_member's_sign": {"agree": 10, "disagree": 0}, "on_each_pair's_order": {"agree": 43, "disagree": 2}, "mean_difference": 0.118, "mean_absolute_difference_as_percent_of_the_mean_size": 7.0, "mean_absolute_difference_in_changes_between_members_as_percent_of_their_mean_size": 15.1}}}]}